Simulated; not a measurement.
{"material": "amorphous SiO₂/largely crystalline HfO₂ with an oxide layer of 75% Yb and 25% Sr", "family": "dipole layers between amorphous silica and largely crystalline hafnia", "design": {"dopant": "Yb", "codopant": "Sr", "share": 25}, "added_cations_1e14_per_cm2": {"Sr": 1.81, "Yb": 5.44}, "method": "Learned potentials made this structure. NEP89 quenched the two films, and PET-MAD relaxed them, and then, with every mass set to 25 u, melted the middle of the stack at 5000 K, held it at 3200 K for 4.5 ps, cooled it to 1400 K in 9 ps and then to 100 K, and relaxed it. r²SCAN in VASP at 420 eV (PAW, Γ point, dipole correction) then relaxed it for up to 12 steps, towards 0.12 eV/Å. Atoms tagged 0 stayed where the potentials put them, and those tagged 2 moved as one body. A threshold shift is the vacuum step of a blank, which is the same stack with a layer of HfO₂, less this stack's. The learned potential is poor for open 4f shells, so it melted Lu in place of Yb, and only the DFT relaxation tells the two apart. There Yb is trivalent, with its 4f electrons held in the core, so their levels are left out of the gap. Our DFT code has no PAW file of Eu, Gd or Yb with 4f in the core, so VASP calculated these cells. The undoped ones are our DFT code's.", "check_against_measurements": "This method missed its check: for six elements, differences between mean shifts were 0.32 V off, where 0.25 was allowed and predicting no change gives 0.44. That supports a large change's direction, and not its size. The other quantities are unchecked. Measured with Sr alone, in other stacks: the most negative of five caps of unknown dose (Kirsch et al., Applied Physics Letters, 2008), whose shifts were 0.25 to 0.6 V in size (Sivasubramani et al., VLSI Symposium 2007). No measured shift was compared for Yb.", "limits": "There is no silicon channel, gate metal or fixed charge, and the layer was put at the interface by hand. The potentials have no explicit long-range electrostatics. PET-MAD's energies favour large dipoles more than r²SCAN's do, so it probably exaggerates differences between layers. The slab's free faces can set its gap. The melt's height is fixed by an assumed volume for each oxide, which the added thickness mostly repeats.", "note": "This is one small glass. Its step scatters from glass to glass by 0.6 to 1.2 V, depending on the layer, so only the mean of many is a prediction. A state's shares are of its weight inside VASP's PAW spheres, and another division would give other shares.", "zero_of_the_shifts": "The blank only adds HfO₂ to HfO₂, which should shift nothing, yet its vacuum step lies 0.26 ± 0.05 V from that of the stack with no layer, for an unknown cause. So the zero of these shifts is unsure by about that much, and those from the blank were mostly more negative than the measured ones.", "threshold_shift_of_all_cells_V": {"mean": -0.468, "standard_error": 0.078, "cells": 127, "mean_from_the_stack_with_no_layer": -0.205}, "r2SCAN": {"vacuum_step_hafnia_less_silica_eV": -0.548, "slab_gap_eV": 3.946, "highest_filled_state_shares": {"Si": 0.0, "O": 0.9, "Hf": 0.09, "Yb": 0.0, "Sr": 0.01}, "lowest_empty_state_shares": {"Si": 0.01, "O": 0.16, "Hf": 0.75, "Yb": 0.08, "Sr": 0.0}, "threshold_shift_V": -1.285, "largest_force_left_eV_per_angstrom": 0.065, "dopants": {"Sr": {"effective_coordination_number": 6.23, "oxygen_bond_angstrom": 2.515, "share_of_its_oxygens_on_Si": 0.42, "share_of_its_oxygens_on_Hf": 0.75}, "Yb": {"effective_coordination_number": 4.94, "oxygen_bond_angstrom": 2.187, "share_of_its_oxygens_on_Si": 0.69, "share_of_its_oxygens_on_Hf": 0.59}}, "Si_O_Si_bridges": 36, "oxygens_on_one_Si": 24, "O_O_bonds": 0}, "structure_from_the_learned_potentials": {"cell_angstrom": [10.5, 10.5, 29.0], "elements": "Si O O O O Si O Si O O O O O O O O Si O O O O Si Si O Si Si Si Si O O O O O O O O O Si O O O Si Si O O O Si O Si Si Si Si O O Si O O O O O O O Si Si O O Si Si O Si O O Hf O O O Hf O O Hf O Hf Hf Hf O O O Hf Hf Hf O O O O O O O O O O O Hf O Hf Hf O O O Hf Hf O Hf O Hf O O O O O Hf Hf O O O O O Hf O O O O Hf Hf O Hf O O O O O O O Hf Hf Yb Yb O Sr Yb Yb O O O O O O Yb O Sr O Yb O O", "tags": "1111100110011010000000000111011101111111110010011001101101101011000000012121111111212112121212121221222211211111112122222122211122122111222212221111111111111111111", "positions_angstrom": [[3.94, 0.275, 11.804], [5.884, 6.734, 11.651], [10.045, 2.452, 15.913], [0.172, 5.502, 11.754], [3.964, 0.138, 10.19], [8.188, 0.898, 6.779], [1.486, 5.811, 5.131], [2.325, 3.321, 14.523], [2.62, 4.045, 11.418], [5.612, 6.841, 7.127], [10.018, 4.666, 8.39], [7.942, 4.96, 11.316], [9.091, 4.348, 17.963], [2.063, 1.444, 7.75], [8.788, 9.066, 10.398], [3.98, 1.221, 5.802], [5.26, 0.381, 6.373], [0.76, 6.857, 7.446], [5.217, 0.581, 7.973], [10.128, 4.132, 5.883], [8.543, 2.496, 7.106], [6.962, 6.324, 7.926], [1.515, 7.2, 6.04], [6.756, 0.891, 5.967], [4.861, 9.972, 9.081], [1.748, 5.412, 11.251], [9.681, 1.652, 11.048], [10.292, 1.137, 16.759], [9.312, 0.175, 5.805], [3.778, 3.767, 13.752], [1.333, 4.64, 14.234], [5.318, 4.202, 11.476], [3.102, 7.544, 6.253], [3.556, 6.987, 14.451], [5.243, 9.903, 12.257], [4.102, 1.875, 12.03], [6.316, 9.464, 9.739], [9.319, 4.607, 12.111], [1.452, 10.134, 9.84], [10.413, 1.624, 9.534], [6.444, 5.569, 9.3], [3.997, 3.484, 12.125], [1.259, 4.335, 5.844], [4.125, 8.691, 8.388], [1.637, 5.785, 9.68], [7.865, 5.227, 7.06], [2.407, 1.551, 6.12], [2.493, 6.589, 12.108], [8.403, 6.179, 14.686], [0.943, 5.465, 8.267], [9.067, 4.085, 7.139], [7.823, 9.147, 9.083], [1.035, 1.271, 17.82], [0.387, 9.993, 7.67], [7.178, 8.839, 14.714], [8.98, 5.004, 13.666], [1.448, 0.438, 5.424], [8.102, 1.388, 10.969], [6.271, 0.618, 18.267], [7.754, 7.709, 8.358], [9.847, 3.109, 11.794], [8.077, 10.421, 8.125], [6.39, 5.382, 10.942], [5.237, 1.039, 16.975], [0.643, 8.482, 5.487], [5.111, 9.277, 6.048], [0.287, 9.986, 6.046], [4.492, 8.036, 6.931], [2.027, 2.975, 5.386], [0.948, 0.635, 8.671], [1.867, 4.512, 7.347], [1.402, 8.122, 18.224], [8.526, 9.745, 22.331], [10.33, 0.452, 12.047], [4.645, 9.738, 23.817], [3.986, 1.569, 17.932], [7.834, 9.654, 18.199], [8.85, 2.725, 20.144], [7.534, 9.033, 16.28], [2.324, 6.218, 18.386], [4.658, 10.244, 16.249], [4.847, 7.839, 19.745], [0.692, 0.984, 23.428], [1.619, 6.714, 14.099], [7.411, 0.996, 22.048], [8.922, 6.232, 20.187], [5.996, 6.202, 19.995], [5.943, 0.991, 23.442], [0.396, 8.226, 16.554], [3.283, 6.229, 22.337], [1.106, 4.522, 18.09], [1.836, 9.731, 23.855], [4.056, 7.447, 17.721], [4.646, 6.233, 23.819], [5.58, 8.371, 14.6], [1.838, 6.229, 23.856], [6.1, 2.68, 19.968], [7.091, 6.245, 23.869], [1.841, 2.73, 23.855], [3.454, 6.318, 20.143], [4.696, 4.489, 21.854], [0.694, 7.982, 23.432], [4.692, 0.986, 21.856], [0.693, 4.482, 23.431], [2.346, 2.859, 18.338], [9.076, 0.941, 17.918], [4.649, 2.741, 23.81], [6.252, 4.39, 18.08], [10.314, 1.03, 19.787], [10.413, 8.083, 19.816], [2.485, 3.347, 16.138], [4.823, 1.127, 19.819], [9.804, 6.581, 15.535], [10.124, 4.536, 19.716], [9.938, 0.996, 21.844], [0.912, 2.763, 19.866], [9.943, 7.99, 21.848], [4.696, 7.981, 21.859], [9.896, 9.745, 23.802], [5.942, 4.491, 23.444], [8.529, 6.245, 22.337], [7.951, 7.558, 13.98], [7.414, 7.993, 22.051], [7.092, 2.743, 23.864], [7.088, 9.743, 23.861], [8.701, 9.832, 20.094], [5.07, 4.489, 19.709], [4.05, 9.741, 20.122], [2.165, 0.982, 22.04], [9.897, 6.24, 23.81], [3.495, 2.666, 20.151], [8.527, 2.746, 22.333], [3.282, 9.732, 22.338], [0.789, 9.858, 20.09], [3.962, 8.421, 15.961], [2.08, 8.945, 15.452], [9.94, 4.493, 21.848], [2.169, 7.98, 22.047], [7.413, 4.498, 22.053], [2.165, 4.481, 22.042], [3.625, 4.546, 18.237], [9.899, 2.741, 23.804], [5.944, 7.989, 23.446], [3.281, 2.733, 22.333], [7.352, 10.191, 11.807], [4.507, 7.848, 12.693], [0.887, 6.26, 19.84], [7.588, 6.338, 18.079], [0.378, 9.085, 11.192], [7.547, 2.776, 18.319], [6.479, 8.472, 18.841], [1.607, 6.478, 16.275], [9.39, 8.25, 18.011], [7.62, 10.08, 13.826], [0.622, 8.282, 13.277], [10.416, 10.238, 15.917], [0.095, 4.482, 16.22], [7.3, 5.584, 15.653], [5.153, 4.393, 15.947], [2.731, 9.941, 12.499], [1.125, 10.461, 13.943], [6.056, 2.198, 16.283], [1.84, 1.903, 14.005]]}, "structure_after_r2SCAN": {"cell_angstrom": [10.5, 10.5, 29.0], "elements": "Si O O O O Si O Si O O O O O O O O Si O O O O Si Si O Si Si Si Si O O O O O O O O O Si O O O Si Si O O O Si O Si Si Si Si O O Si O O O O O O O Si Si O O Si Si O Si O O Hf O O O Hf O O Hf O Hf Hf Hf O O O Hf Hf Hf O O O O O O O O O O O Hf O Hf Hf O O O Hf Hf O Hf O Hf O O O O O Hf Hf O O O O O Hf O O O O Hf Hf O Hf O O O O O O O Hf Hf Yb Yb O Sr Yb Yb O O O O O O Yb O Sr O Yb O O", "tags": "1111100110011010000000000111011101111111110010011001101101101011000000012121111111212112121212121221222211211111112122222122211122122111222212221111111111111111111", "positions_angstrom": [[4.026, 0.45, 11.752], [5.961, 6.859, 11.607], [10.089, 2.85, 15.66], [0.234, 5.703, 11.615], [3.946, 0.168, 10.158], [8.188, 0.898, 6.779], [1.486, 5.811, 5.131], [2.359, 3.613, 14.377], [2.704, 4.244, 11.361], [5.612, 6.841, 7.127], [10.018, 4.666, 8.39], [8.025, 5.116, 11.264], [9.162, 4.777, 17.718], [2.063, 1.444, 7.75], [8.78, 9.136, 10.382], [3.98, 1.221, 5.802], [5.26, 0.381, 6.373], [0.76, 6.857, 7.446], [5.217, 0.581, 7.973], [10.128, 4.132, 5.883], [8.543, 2.496, 7.106], [6.962, 6.324, 7.926], [1.515, 7.2, 6.04], [6.756, 0.891, 5.967], [4.861, 9.972, 9.081], [1.83, 5.604, 11.188], [9.751, 1.828, 10.995], [10.352, 1.555, 16.534], [9.312, 0.175, 5.805], [3.854, 3.972, 13.662], [1.428, 4.961, 14.034], [5.419, 4.318, 11.448], [3.102, 7.544, 6.253], [3.674, 7.298, 14.348], [5.369, 10.133, 12.162], [4.149, 2.051, 11.902], [6.312, 9.476, 9.731], [9.412, 4.803, 12.05], [1.437, 10.137, 9.843], [10.495, 1.719, 9.497], [6.448, 5.592, 9.286], [4.07, 3.653, 12.054], [1.259, 4.335, 5.844], [4.125, 8.691, 8.388], [1.718, 5.873, 9.602], [7.865, 5.227, 7.06], [2.407, 1.551, 6.12], [2.552, 6.838, 11.981], [8.445, 6.561, 14.504], [0.943, 5.465, 8.267], [9.067, 4.085, 7.139], [7.807, 9.148, 9.076], [1.09, 1.731, 17.592], [0.387, 9.993, 7.67], [7.266, 9.188, 14.578], [9.103, 5.34, 13.576], [1.448, 0.438, 5.424], [8.174, 1.594, 10.843], [6.354, 1.042, 18.025], [7.754, 7.709, 8.358], [9.925, 3.286, 11.754], [8.077, 10.421, 8.125], [6.463, 5.493, 10.923], [5.325, 1.474, 16.737], [0.643, 8.482, 5.487], [5.111, 9.277, 6.048], [0.287, 9.986, 6.046], [4.492, 8.036, 6.931], [2.027, 2.975, 5.386], [0.948, 0.635, 8.671], [1.867, 4.512, 7.347], [1.479, 8.507, 17.969], [8.651, 10.209, 22.069], [10.35, 0.591, 11.971], [4.77, 10.202, 23.555], [4.069, 2.002, 17.686], [7.931, 10.096, 18.009], [8.947, 3.186, 19.892], [7.621, 9.31, 16.141], [2.398, 6.629, 18.182], [4.771, 10.675, 15.988], [4.927, 8.298, 19.506], [0.816, 1.448, 23.166], [1.756, 6.997, 14.001], [7.536, 1.46, 21.785], [9.03, 6.679, 19.928], [6.068, 6.658, 19.72], [6.068, 1.455, 23.179], [0.437, 8.61, 16.335], [3.408, 6.693, 22.074], [1.178, 4.945, 17.896], [1.961, 10.195, 23.593], [4.135, 7.89, 17.499], [4.77, 6.697, 23.556], [5.687, 8.689, 14.441], [1.963, 6.693, 23.593], [6.185, 3.126, 19.704], [7.216, 6.709, 23.607], [1.965, 3.194, 23.592], [3.547, 6.77, 19.9], [4.82, 4.953, 21.591], [0.818, 8.446, 23.17], [4.816, 1.45, 21.594], [0.817, 4.946, 23.169], [2.425, 3.284, 18.129], [9.132, 1.377, 17.677], [4.773, 3.205, 23.548], [6.33, 4.844, 17.843], [10.404, 1.482, 19.545], [10.539, 8.524, 19.578], [2.49, 3.692, 15.98], [4.919, 1.579, 19.57], [9.758, 6.942, 15.472], [10.204, 4.976, 19.48], [10.063, 1.46, 21.582], [1.007, 3.196, 19.654], [10.068, 8.454, 21.586], [4.82, 8.445, 21.597], [10.02, 10.209, 23.54], [6.067, 4.955, 23.181], [8.654, 6.709, 22.074], [8.077, 7.964, 13.756], [7.538, 8.457, 21.789], [7.216, 3.206, 23.601], [7.213, 10.207, 23.598], [8.802, 10.304, 19.865], [5.159, 4.94, 19.456], [4.139, 10.202, 19.882], [2.29, 1.445, 21.778], [10.022, 6.704, 23.548], [3.6, 3.115, 19.905], [8.652, 3.21, 22.07], [3.406, 10.196, 22.076], [0.885, 10.312, 19.803], [4.069, 8.85, 15.77], [2.182, 9.309, 15.308], [10.065, 4.957, 21.585], [2.294, 8.444, 21.784], [7.538, 4.962, 21.79], [2.29, 4.945, 21.779], [3.693, 4.98, 17.997], [10.024, 3.205, 23.542], [6.069, 8.453, 23.183], [3.406, 3.197, 22.071], [7.448, 10.427, 11.741], [4.625, 8.077, 12.582], [0.987, 6.691, 19.626], [7.663, 6.803, 17.814], [0.319, 9.133, 11.19], [7.612, 3.22, 18.059], [6.575, 8.951, 18.678], [1.631, 6.821, 16.067], [9.493, 8.714, 17.81], [7.674, 10.49, 13.759], [0.652, 8.513, 13.267], [10.502, 10.625, 15.732], [0.115, 4.868, 16.052], [7.234, 6.027, 15.368], [5.156, 4.841, 15.759], [2.876, 10.125, 12.533], [1.226, 10.751, 13.811], [6.146, 2.646, 16.066], [1.863, 2.21, 13.827]]}, "run_times": ["melt and quench of 2 cells with the learned potential PET-MAD, 64 runs (163 atoms): 2,283 to 5,986 s each on 4 vCPUs (AMD EPYC, Intel Xeon).", "r²SCAN relaxation in VASP, 127 runs (163 atoms): 1,312 to 5,011 s each on 16 vCPUs (AMD EPYC, Intel Xeon).", "HSE06 single point in VASP, 4 runs (163 atoms): 970 to 1,998 s each on 16 vCPUs (AMD EPYC)."]}